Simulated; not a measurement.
{"material": "amorphous SiO₂/largely crystalline HfO₂ with an oxide layer of 50% Bi and 50% Sc, at 3.6×10¹⁴ cations/cm²", "family": "thinner and thicker dipole layers between amorphous silica and largely crystalline hafnia", "design": {"dopant": "Sc", "codopant": "Bi", "share": 50, "cations": 4}, "added_cations_1e14_per_cm2": {"Bi": 1.81, "Sc": 1.81}, "method": "Learned potentials made this structure. NEP89 quenched the two films, and PET-MAD relaxed them, and then, with every mass set to 25 u, melted the middle of the stack at 5000 K, held it at 3200 K for 4.5 ps, cooled it to 1400 K in 9 ps and then to 100 K, and relaxed it. r²SCAN at 500 eV (PAW, Γ point, dipole correction) then relaxed it for up to 12 steps, towards 0.12 eV/Å. Atoms tagged 0 stayed where the potentials put them, and those tagged 2 moved as one body. The undoped stacks' and crystalline oxides' values were calculated beforehand in the DFT code, with the same PAW files. A threshold shift is the vacuum step of a blank, which is the same stack with a layer of HfO₂, less this stack's. The blank's layer has as many cations as this one. What HSE06 adds to the blank is taken from a blank with eight. No cell was tested for whether bonds still join the silica to the hafnia.", "check_against_measurements": "At this dose the method failed its check. With La, Al and Y, mean shifts from the blank were 0.165 V off, where predicting no shift gives 0.166, though the three came out in the measured order. From the stack with no layer, which wasn't the check's zero, they were 0.05 V off. The measured values were interpolated or scaled from other doses, and the other elements and quantities are unchecked at this one. No measured shift was compared for Bi. Measured with Sc alone, in other stacks: −0.05 V for a whole film of its oxide, with fixed charge taken out (Adachi et al., ECS Transactions 11(4), 157, 2007).", "limits": "There is no silicon channel, gate metal or fixed charge, and the layer was put at the interface by hand. The potentials have no explicit long-range electrostatics. PET-MAD's energies favour large dipoles more than r²SCAN's do, so it probably exaggerates differences between layers. The slab's free faces can set its gap. The melt's height is fixed by an assumed volume for each oxide, which the added thickness mostly repeats.", "note": "This is one small glass. Its step scatters from glass to glass by 0.6 to 1.2 V, depending on the layer, so only the mean of many is a prediction. A state's shares are as the DFT code divides it among the atoms, and another division would give other shares.", "zero_of_the_shifts": "The blank only adds HfO₂ to HfO₂, which should shift nothing, yet its vacuum step lies 0.21 ± 0.05 V from that of the stack with no layer, for an unknown cause. So the zero of these shifts is unsure by about that much, and those from the blank were mostly more negative than the measured ones.", "threshold_shift_of_all_cells_V": {"mean": -0.332, "standard_error": 0.062, "cells": 126, "mean_from_the_stack_with_no_layer": -0.119}, "r2SCAN": {"vacuum_step_hafnia_less_silica_eV": -1.25, "slab_gap_eV": 3.693, "highest_filled_state_shares": {"Si": 0.0, "O": 0.85, "Hf": 0.04, "Bi": 0.1, "Sc": 0.0}, "lowest_empty_state_shares": {"Si": 0.01, "O": 0.4, "Hf": 0.08, "Bi": 0.5, "Sc": 0.01}, "threshold_shift_V": -0.575, "largest_force_left_eV_per_angstrom": 0.118, "dopants": {"Bi": {"effective_coordination_number": 4.25, "oxygen_bond_angstrom": 2.227, "share_of_its_oxygens_on_Si": 0.11, "share_of_its_oxygens_on_Hf": 1.0}, "Sc": {"effective_coordination_number": 5.78, "oxygen_bond_angstrom": 2.122, "share_of_its_oxygens_on_Si": 0.36, "share_of_its_oxygens_on_Hf": 0.73}}, "Si_O_Si_bridges": 43, "oxygens_on_one_Si": 10, "O_O_bonds": 0}, "structure_from_the_learned_potentials": {"cell_angstrom": [10.5, 10.5, 28.0], "elements": "Si O Si O O O O O O Si O O Si O O O Si O O O Si O O O Si O O O O O Si O Si Si Si Si Si Si O O O O O Si Si O O O Si O O Si O Si Si O O Si O Si O O O O Si O O O O O Si O O Hf O O O O O O O O Hf Hf O Hf O O Hf O O O O O O O O O Hf Hf Hf Hf Hf Hf Hf O Hf O O O O O Hf Hf Hf Hf O O O Hf O O O Hf O O O Hf O O O O O Hf Hf O O O O Hf O Hf O O O Bi O O O O Sc Bi O Sc", "tags": "0010100110000100011111110000010100001110001101101101011001100100011011102112212211121121212121122212121112211112112122112222112222121221121212211111111111", "positions_angstrom": [[4.132, 8.754, 5.964], [2.688, 8.373, 5.263], [10.499, 9.054, 12.863], [7.721, 10.191, 6.326], [9.064, 8.652, 12.194], [3.812, 10.216, 6.572], [1.936, 1.716, 6.083], [5.191, 1.643, 10.021], [10.269, 10.34, 13.842], [5.612, 3.394, 6.676], [0.353, 2.418, 8.173], [10.269, 0.332, 6.679], [8.254, 7.881, 8.5], [7.149, 3.65, 10.553], [8.756, 3.938, 7.935], [3.432, 5.638, 8.383], [9.342, 2.672, 8.766], [2.789, 2.211, 10.864], [1.053, 9.257, 11.607], [4.607, 4.113, 10.62], [2.627, 8.955, 11.177], [9.797, 4.731, 10.395], [8.94, 3.748, 12.66], [1.223, 6.321, 9.819], [0.407, 1.832, 6.634], [3.043, 1.366, 8.352], [9.001, 9.326, 8.483], [4.945, 4.82, 6.253], [0.233, 7.231, 5.584], [8.284, 6.145, 12.297], [9.237, 6.753, 6.023], [3.146, 7.942, 10.006], [8.638, 3.799, 6.308], [2.546, 6.866, 9.008], [3.883, 5.871, 6.828], [1.753, 7.31, 6.11], [0.74, 5.295, 10.95], [8.701, 3.658, 11.066], [3.358, 10.291, 10.643], [9.83, 2.774, 5.807], [2.514, 5.866, 5.932], [5.71, 3.415, 8.281], [0.784, 1.751, 15.447], [3.36, 3.568, 11.534], [7.04, 8.724, 6.107], [9.326, 2.361, 10.358], [3.894, 3.411, 13.036], [8.46, 1.379, 8.288], [5.718, 3.202, 9.876], [0.317, 5.741, 12.466], [4.424, 7.41, 6.853], [7.928, 7.6, 11.69], [5.634, 8.903, 5.302], [6.177, 7.327, 14.012], [9.381, 5.265, 13.103], [9.16, 6.843, 7.646], [8.917, 5.226, 5.595], [3.599, 1.21, 9.904], [7.904, 7.52, 10.056], [3.354, 1.25, 6.784], [6.888, 8.104, 7.628], [2.087, 4.521, 11.343], [7.098, 3.296, 6.011], [4.581, 2.198, 6.272], [8.854, 0.055, 7.438], [10.48, 10.168, 16.624], [8.616, 1.294, 15.406], [1.863, 7.658, 7.73], [6.499, 7.85, 12.453], [3.148, 8.232, 12.518], [10.084, 0.66, 15.259], [8.114, 7.74, 5.36], [9.174, 1.59, 22.683], [6.872, 1.573, 16.483], [8.044, 5.126, 19.119], [6.365, 1.587, 22.733], [9.174, 5.092, 22.681], [8.095, 8.51, 19.05], [1.435, 3.338, 20.922], [3.93, 8.588, 22.684], [10.479, 1.758, 18.379], [0.21, 7.178, 16.801], [4.761, 4.173, 14.674], [10.469, 10.336, 22.31], [7.711, 3.379, 17.165], [4.154, 3.402, 18.527], [3.925, 1.594, 22.679], [2.802, 5.08, 18.929], [7.802, 1.589, 21.21], [8.101, 1.558, 19.146], [3.966, 6.837, 20.724], [5.364, 1.703, 18.175], [9.18, 8.59, 22.684], [3.126, 5.496, 14.734], [2.804, 8.653, 19.06], [3.922, 5.092, 22.685], [6.364, 5.088, 22.734], [3.96, 3.345, 20.724], [2.578, 7.306, 14.149], [5.219, 6.838, 22.31], [6.668, 5.215, 17.53], [2.553, 5.09, 21.208], [9.119, 3.302, 18.657], [1.593, 8.673, 17.363], [4.206, 6.938, 18.63], [6.685, 3.339, 20.92], [10.472, 6.839, 22.306], [5.704, 2.281, 15.066], [7.768, 10.283, 17.245], [10.418, 4.932, 18.365], [8.165, 6.752, 17.098], [9.211, 3.337, 20.726], [9.496, 6.884, 18.61], [1.601, 1.567, 17.265], [7.802, 5.089, 21.21], [4.3, 10.479, 18.582], [9.214, 10.337, 20.726], [1.115, 5.089, 22.731], [2.446, 8.867, 15.352], [9.232, 10.327, 18.564], [1.114, 1.588, 22.737], [6.371, 8.59, 22.736], [6.688, 10.338, 20.918], [5.214, 3.339, 22.308], [0.467, 7.866, 13.915], [5.379, 10.122, 16.526], [6.69, 6.84, 20.923], [5.222, 10.337, 22.308], [1.438, 10.339, 20.922], [3.964, 10.335, 20.727], [2.888, 1.626, 19.102], [9.214, 6.84, 20.724], [5.064, 4.191, 16.729], [2.557, 8.59, 21.21], [2.551, 1.589, 21.211], [5.363, 5.097, 19.041], [2.792, 7.016, 17.165], [1.441, 6.84, 20.916], [0.097, 8.702, 18.786], [10.465, 3.337, 22.31], [2.731, 3.151, 17.017], [7.806, 8.589, 21.211], [1.121, 8.587, 22.733], [5.322, 8.74, 18.79], [7.363, 7.949, 14.953], [4.161, 10.085, 14.858], [9.384, 5.471, 14.676], [2.791, 10.461, 17.166], [5.574, 6.856, 17.127], [5.969, 5.698, 14.188], [6.738, 8.536, 17.304], [1.637, 5.161, 16.975], [4.742, 8.007, 14.476], [9.266, 7.262, 15.36]]}, "structure_after_r2SCAN": {"cell_angstrom": [10.5, 10.5, 28.0], "elements": "Si O Si O O O O O O Si O O Si O O O Si O O O Si O O O Si O O O O O Si O Si Si Si Si Si Si O O O O O Si Si O O O Si O O Si O Si Si O O Si O Si O O O O Si O O O O O Si O O Hf O O O O O O O O Hf Hf O Hf O O Hf O O O O O O O O O Hf Hf Hf Hf Hf Hf Hf O Hf O O O O O Hf Hf Hf Hf O O O Hf O O O Hf O O O Hf O O O O O Hf Hf O O O O Hf O Hf O O O Bi O O O O Sc Bi O Sc", "tags": "0010100110000100011111110000010100001110001101101101011001100100011011102112212211121121212121122212121112211112112122112222112222121221121212211111111111", "positions_angstrom": [[4.132, 8.754, 5.964], [2.688, 8.373, 5.263], [10.648, 9.56, 12.491], [7.721, 10.191, 6.326], [9.208, 9.216, 11.778], [3.812, 10.216, 6.572], [1.936, 1.716, 6.083], [5.273, 1.751, 10.043], [10.39, 10.908, 13.389], [5.612, 3.394, 6.676], [0.353, 2.418, 8.173], [10.269, 0.332, 6.679], [8.254, 7.881, 8.5], [7.015, 3.924, 10.55], [8.756, 3.938, 7.935], [3.432, 5.638, 8.383], [9.342, 2.672, 8.766], [2.891, 2.056, 10.985], [1.281, 9.624, 11.295], [4.416, 4.161, 10.521], [2.794, 9.036, 10.938], [9.62, 5.098, 10.365], [8.706, 4.24, 12.604], [1.275, 6.503, 9.948], [0.407, 1.832, 6.634], [3.043, 1.366, 8.352], [9.001, 9.326, 8.483], [4.945, 4.82, 6.253], [0.233, 7.231, 5.584], [8.631, 6.898, 12.662], [9.237, 6.753, 6.023], [3.288, 8.033, 9.764], [8.638, 3.799, 6.308], [2.546, 6.866, 9.008], [3.883, 5.871, 6.828], [1.753, 7.31, 6.11], [0.656, 5.37, 10.889], [8.571, 3.992, 11.004], [3.734, 10.269, 10.524], [9.83, 2.774, 5.807], [2.514, 5.866, 5.932], [5.71, 3.415, 8.281], [0.893, 2.495, 14.802], [3.149, 3.6, 11.413], [7.04, 8.724, 6.107], [9.243, 2.656, 10.376], [3.565, 3.821, 12.938], [8.46, 1.379, 8.288], [5.647, 3.336, 9.873], [0.45, 5.729, 12.457], [4.424, 7.41, 6.853], [8.111, 8.033, 11.587], [5.634, 8.903, 5.302], [6.176, 8.013, 13.682], [9.489, 5.571, 13.151], [9.16, 6.843, 7.646], [8.917, 5.226, 5.595], [3.72, 1.231, 9.878], [8.028, 7.494, 10.054], [3.354, 1.25, 6.784], [6.888, 8.104, 7.628], [1.747, 4.21, 10.889], [7.098, 3.296, 6.011], [4.581, 2.198, 6.272], [8.854, 0.055, 7.438], [10.566, 11.04, 16.14], [8.722, 2.058, 14.821], [1.863, 7.658, 7.73], [6.611, 8.352, 12.12], [3.169, 8.172, 12.22], [10.185, 1.4, 14.695], [8.114, 7.74, 5.36], [9.237, 2.474, 22.124], [7.005, 2.405, 15.967], [8.072, 5.973, 18.578], [6.428, 2.472, 22.174], [9.238, 5.976, 22.122], [8.156, 9.392, 18.49], [1.498, 4.223, 20.362], [3.993, 9.472, 22.125], [10.568, 2.704, 17.76], [0.228, 8.044, 16.279], [4.73, 4.813, 14.282], [10.532, 11.221, 21.751], [7.796, 4.226, 16.605], [4.216, 4.231, 17.998], [3.988, 2.479, 22.12], [2.858, 5.988, 18.331], [7.865, 2.474, 20.651], [8.188, 2.431, 18.573], [4.029, 7.722, 20.165], [5.446, 2.548, 17.67], [9.244, 9.475, 22.124], [3.156, 6.105, 14.464], [2.842, 9.449, 18.481], [3.985, 5.976, 22.126], [6.427, 5.972, 22.175], [4.023, 4.23, 20.165], [2.696, 7.98, 14.065], [5.282, 7.723, 21.751], [6.718, 6.042, 17.006], [2.617, 5.974, 20.649], [9.195, 4.192, 18.105], [1.614, 9.565, 16.808], [4.227, 7.786, 18.044], [6.748, 4.223, 20.361], [10.535, 7.723, 21.746], [5.778, 3.0, 14.556], [7.83, 11.121, 16.7], [10.48, 5.841, 17.944], [8.21, 7.553, 16.603], [9.274, 4.222, 20.167], [9.56, 7.764, 18.08], [1.67, 2.419, 16.652], [7.865, 5.974, 20.65], [4.38, 11.336, 18.029], [9.277, 11.222, 20.167], [1.178, 5.974, 22.172], [2.435, 9.876, 14.738], [9.294, 11.192, 18.016], [1.178, 2.472, 22.178], [6.434, 9.475, 22.176], [6.751, 11.222, 20.359], [5.278, 4.224, 21.749], [0.548, 8.363, 13.553], [5.418, 10.975, 16.009], [6.753, 7.724, 20.364], [5.285, 11.222, 21.749], [1.501, 11.224, 20.362], [4.028, 11.22, 20.168], [2.948, 2.511, 18.542], [9.278, 7.725, 20.164], [5.163, 4.923, 16.254], [2.62, 9.474, 20.651], [2.614, 2.474, 20.652], [5.398, 5.957, 18.505], [2.84, 7.912, 16.425], [1.504, 7.725, 20.357], [0.168, 9.586, 18.271], [10.528, 4.222, 21.751], [2.81, 3.997, 16.432], [7.87, 9.474, 20.652], [1.185, 9.472, 22.174], [5.37, 9.574, 18.235], [7.372, 8.686, 14.567], [4.243, 10.948, 14.3], [9.601, 5.834, 14.719], [2.849, 11.313, 16.663], [5.608, 7.676, 16.586], [5.946, 6.393, 13.873], [6.799, 9.365, 16.749], [1.622, 5.957, 16.46], [4.778, 8.801, 14.087], [9.27, 7.803, 14.83]]}, "run_times": ["melt and quench of 2 cells with the learned potential PET-MAD, 64 runs (154 atoms): 2,175 to 4,203 s each on 4 vCPUs (AMD EPYC, Intel Xeon).", "r²SCAN relaxation, 128 runs (154 atoms): 75 to 1,168 s each on 16 vCPUs (AMD EPYC, Intel Xeon).", "HSE06 single point, 4 runs (154 atoms): 345 to 671 s each on 16 vCPUs (AMD EPYC, Intel Xeon)."]}